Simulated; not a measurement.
{"formula": "SnB2O3F2", "space_group": "P31m", "property": "Seebeck coefficient against doping and temperature", "of": {"carriers": "electrons"}, "method": {"name": "Boltzmann equation at a constant relaxation time, on r²SCAN's bands with spin–orbit coupling", "program": "The DFT code and BoltzTraP2 26.3.1"}, "notes": ["BoltzTraP2 interpolated the bands from 127 k-points that symmetry leaves distinct, and misses further points near the edges by about 1 meV.", "Each mass is that of one parabolic band with as many electrons and the same conductivity or Seebeck coefficient.", "The values without an axis are for grains of all orientations side by side.", "While one sign of carrier conducts, the coefficient depends on how the relaxation time changes with energy, and not on its length. The second set of values has scattering in proportion to the density of states, which in doped crystals missed measurements by more, nearly always falling short, and sometimes had the wrong sign.", "Doping only moves the Fermi level in the static crystal's bands, which is crude at 10²¹ per cm³. Phonon drag and polarons are left out, and whether the crystal can be so doped or so heated isn't calculated.", "The remaining notes are on the crystal's structure and ground state.", "The gap in r²SCAN is typically 20 to 30% too narrow, by our tests."], "caution": "Some of these results are doubtful; see the notes after them.", "values": {"net_doping_per_cm3": [1e+18, 1e+19, 1e+20, 1e+21], "seebeck_coefficient_microvolt_per_K": {"300 K": [-617, -420, -228, -81], "600 K": [-712, -514, -318, -140], "900 K": [-762, -564, -366, -177]}, "seebeck_coefficient_with_scattering_by_density_of_states_microvolt_per_K": {"300 K": [-560, -363, -176, -36], "600 K": [-650, -452, -256, -84], "900 K": [-703, -505, -308, -124]}, "seebeck_coefficient_by_axis_microvolt_per_K": {"a": {"300 K": [-617, -419, -228, -78], "600 K": [-708, -510, -313, -134], "900 K": [-755, -557, -360, -170]}, "c": {"300 K": [-618, -421, -230, -85], "600 K": [-719, -521, -325, -150], "900 K": [-772, -573, -376, -188]}}, "conductivity_over_relaxation_time_1e18_per_ohm_m_s": {"300 K": [0.022, 0.22, 2.1, 19], "600 K": [0.019, 0.19, 1.9, 17], "900 K": [0.016, 0.16, 1.6, 14]}, "conductivity_over_relaxation_time_by_axis_1e18_per_ohm_m_s": {"a": {"300 K": [0.021, 0.21, 2.0, 17], "600 K": [0.018, 0.18, 1.7, 15], "900 K": [0.015, 0.15, 1.4, 13]}, "c": {"300 K": [0.024, 0.24, 2.3, 21], "600 K": [0.021, 0.21, 2.1, 19], "900 K": [0.019, 0.19, 1.9, 17]}}, "fermi_level_above_the_conduction_band_bottom_eV": {"300 K": [-0.12, -0.06, 0.01, 0.12], "600 K": [-0.3, -0.18, -0.06, 0.1], "900 K": [-0.51, -0.33, -0.15, 0.06]}, "conductivity_mass_in_electron_masses": {"300 K": [1.3, 1.3, 1.3, 1.5], "600 K": [1.5, 1.5, 1.5, 1.7], "900 K": [1.8, 1.8, 1.8, 2.0]}, "seebeck_mass_in_electron_masses": {"300 K": [2.6, 2.6, 2.6, 2.8], "600 K": [2.7, 2.7, 2.7, 2.8], "900 K": [2.7, 2.7, 2.7, 2.6]}, "highest_power_factor_over_relaxation_time_1e10_W_per_m_K2_s": {"300 K": 14, "600 K": 33, "900 K": 45}, "doping_at_that_power_factor_per_cm3": {"300 K": 4e+20, "600 K": 8e+20, "900 K": 1e+21}, "seebeck_coefficient_at_that_power_factor_microvolt_per_K": {"300 K": -137, "600 K": -156, "900 K": -177}, "gap_of_these_bands_eV": 4.93}, "structure": {"cell": {"a": 4.509, "c": 4.78}, "sites": [["Sn", "1a", 0, 0, 0], ["B", "2b", "1/3", "2/3", 0.3987], ["O", "3c", 0.3941, 0, 0.2948], ["F", "2b", "1/3", "2/3", 0.6945]], "relaxed_in": "r²SCAN", "starting_structure": "a calculated one from the Open Quantum Materials Database"}, "ground_state": {"method": "r²SCAN", "program": "dft", "energy_above_hull_meV_per_atom": 0, "magnetic_order": "none"}, "notes_on_the_results": {"notes": ["The bands have a gap of 4.93 eV, against a gap of 4.98 eV without spin–orbit coupling.", "Within 0.3 eV of their bottom, the conduction bands have minima at M (3 valleys). Valleys with a barrier of under 15 meV between them count as one.", "The highest power factor is sought among the dopings of 10¹⁷ to 10²¹ per cm³ that give the coefficient the carriers' own sign, and leave the Fermi level within 0.5 eV of the gap. At 900 K it is still rising at one of those limits."], "on_the_method": {"known_error": "In our only tests with gaps over 1 eV in r²SCAN, on three oxides and TiCoSb, whose gaps reach 2.2 eV, it fell short of all 14 measured coefficients, typically by a third."}}, "run_times": {"this_property": ["r²SCAN+SOC single point with band energies, 2 runs (8 atoms, 5×5×5 k-mesh): 11 s (bands at 65 k-points) and 11 s (bands at 102 k-points) on 16 vCPUs (AMD EPYC).", "BoltzTraP2, band interpolation and Boltzmann transport (8 atoms, 6 bands, 127 irreducible k-points): 5 s on 4 vCPUs (Intel Xeon).", "BoltzTraP2, band interpolation and search for valleys (8 atoms, 6 bands, 127 irreducible k-points): 2 s on 4 vCPUs (Intel Xeon).", "Together these used 6.3 vCPU-minutes."]}}